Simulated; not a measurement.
{"formula": "Hf4MnFe3", "space_group": "P4/mmm", "property": "magnetic ground state among collinear orders", "method": {"name": "r²SCAN", "program": "dft", "known_error": "On metals of V to Ni other than oxides and halides in our tests, it told rightly whether a magnet has a net moment or is an antiferromagnet in 82 of 96, made strong magnets' net moments 14% too large on average, and gave moments to 13 of 22 that have no magnetic order. Its competing phases and elements may have used any of our builds. Put on one zero, their energies agreed within 0.13 meV per atom in nine of ten, but about one magnetic run in fifty ended in another state."}, "notes": ["The moments are spins alone, and a site's is that within a sphere whose radius is about 0.4 of its atom's shortest bond.", "A label such as Hf1 counts that element's sites, in the structure's order.", "The values with spin–orbit coupling rest on a further run, with no atom moved and the spins started along c. All the others leave it out.", "Moments that are too large can reverse the polarisation's sign, as they do in iron.", "r²SCAN puts the magnetic metals Cr, Fe and Co too low in energy beside many of their compounds, so one that has been made can seem unstable, most of all where that element is among its competing phases.", "In our tests r²SCAN made most magnetic metals' net moments too large, a few by over half. A weak moment can be several times too large, and even a large one may not be real."], "caution": "Some of these results are doubtful; see the notes after them.", "structure": {"cell": {"a": 3.163, "c": 12.676}, "sites": [["Hf", "2g", 0, 0, 0.1338], ["Hf", "2g", 0, 0, 0.3778], ["Mn", "1c", 0.5, 0.5, 0], ["Fe", "1d", 0.5, 0.5, 0.5], ["Fe", "2h", 0.5, 0.5, 0.2541]], "relaxed_in": "r²SCAN", "starting_structure": "a calculated one from the Alexandria database"}, "values": {"magnetic_order": "ferrimagnetic", "kind_of_order_is_decided_in_this_method": true, "net_moment_μB_per_formula_unit": 1.37, "magnetisation_T": 0.13, "site_moments_μB": {"Hf1": -0.08, "Mn": 2.87, "Fe1": 1.13, "Fe2": -1.15}, "spin_polarisation_at_fermi_level_percent": -40, "with_spin_orbit": {"sizes_of_spin_moments_μB": {"Mn": 2.92, "Fe": 1.12}, "net_spin_moment_μB_per_formula_unit": 1.49}, "without_it_on_the_same_k_points": {"sizes_of_spin_moments_μB": {"Mn": 2.92, "Fe": 1.12}, "net_spin_moment_μB_per_formula_unit": 1.48}, "list_of_orders": [{"order": "the ground state's order (spins opposed in all of the Fe1–Fe2 pairs at 3.12 Å, none of the Mn–Mn pairs at 3.16 Å, none of the Fe1–Fe1 pairs at 3.16 Å and all of the Fe2–Mn pairs at 3.22 Å)", "energy_meV_per_magnetic_atom": -25}, {"order": "spins opposed in all of the Fe1–Fe2 pairs at 3.12 Å, none of the Mn–Mn pairs at 3.16 Å, none of the Fe1–Fe1 pairs at 3.16 Å and none of the Fe2–Mn pairs at 3.22 Å", "energy_meV_per_magnetic_atom": 0}, {"order": "spins opposed in all of the Mn–Mn pairs at 3.16 Å (1.6 μB on Mn and 0.1 μB on Fe)", "energy_meV_per_magnetic_atom": 66}]}, "ground_state": {"method": "r²SCAN", "program": "dft", "energy_above_hull_meV_per_atom": 80}, "notes_on_the_results": {"notes": ["By their coarse meshes of k-points, the list's energies can be several meV off.", "The polarisation is averaged over about 0.1 eV, and is negative since it favours the minority spin.", "Spins are opposed in all of the Fe1–Fe2 pairs at 3.12 Å and in none of the Fe1–Fe1 pairs at 3.16 Å.", "This is the lowest state found from 26 collinear starts. The list's distances and energies, per Mn or Fe atom, are from rougher runs with fewer k-points, on one structure close to the final one. With the two compared states relaxed and with the full k-points, this state lies 23 meV per Mn or Fe atom below parallel spins. The list leaves out further states, from +67 up.", "In the relaxed state with parallel spins, an ion's moment is under half of its size here, so that difference isn't a coupling of the spins."]}}